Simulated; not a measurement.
{"formula": "CeB4O6(OH)2Cl", "space_group": "Cc", "property": "effective masses", "method": {"name": "r²SCAN+U without spin–orbit coupling or phonons, as the bare bands' conductivity masses, averaged over each edge's carriers at 300 K", "program": "The DFT code and BoltzTraP2 26.3.1"}, "notes": ["A carrier's mass is the harmonic mean over directions.", "The distance to the next band is the least at one k-point, among the states within 0.1 eV of the edge.", "A density-of-states mass is that of one band with both spins which would hold as many carriers.", "The moments are held in their order, which a real crystal may have lost at 300 K. Another order, even of nearly the same energy, can halve or double a heavy mass.", "Values are capped at 50 mₑ. A heavier mass is only rough, and the interpolation's noise can make it far too light.", "These masses can depend strongly on the U, and with the same U two codes differed by a quarter in one of our tests. Real carriers in such a crystal may hop as small polarons, which are left out.", "Coordinates of k are in the reciprocal axes of the conventional cell.", "The remaining notes are on the crystal's structure and ground state.", "In our tests on UO₂, CeO₂ and CeF₃, the gap in r²SCAN+U was about 1 to 3 eV too narrow (against the measured gaps in Chen and Kaltsoyannis, J. Phys. Chem. C 126, 11426, 2022; Lukens et al., Chemical Science, 2023; and Itoh et al., Journal of Luminescence, 2009).", "r²SCAN+U can choose the wrong magnetic order, or give one to a crystal that really has none."], "caution": "Some of these results are doubtful; see the notes after them.", "structure": {"cell": {"a": 6.514, "b": 11.227, "c": 9.753, "beta": 105.06}, "sites": [["Ce", "4a", 0, 0.2058, 0], ["H", "4a", 0.0647, -0.008, 0.1945], ["H", "4a", 0.198, 0.2072, 0.657], ["B", "4a", 0.1538, 0.0955, 0.3708], ["B", "4a", 0.3134, 0.4459, 0.9194], ["B", "4a", 0.3996, 0.2435, 0.8476], ["B", "4a", 0.4702, 0.0333, 0.9374], ["O", "4a", 0.0162, 0.0161, 0.4306], ["O", "4a", 0.1102, 0.0736, 0.2161], ["O", "4a", 0.1159, 0.2179, 0.3995], ["O", "4a", 0.1872, 0.4631, 0.4506], ["O", "4a", 0.2457, 0.3346, 0.8773], ["O", "4a", 0.3487, 0.2233, 0.6936], ["O", "4a", 0.3534, 0.1352, 0.9205], ["O", "4a", 0.3786, 0.0748, 0.442], ["Cl", "4a", 0.3639, 0.3243, 0.193]], "relaxed_in": "r²SCAN+U (U = 1 eV on Ce)", "starting_structure": "a measured one from the Crystallography Open Database"}, "values": {"electron_mass_mₑ": "over 50", "electron_masses_by_direction_mₑ": {"along [101]": "over 50", "along b": "over 50", "at 23° from a": "over 50"}, "electron_density_of_states_mass_mₑ": 32, "effective_density_of_conduction_states_at_300_K_per_cm3": 4.4e+21, "conduction_bottom_at": "zone-boundary point k = (0.5, 0.5, −0.5)", "distance_to_the_next_conduction_band_of_its_spin_eV": 0.0, "distance_to_the_conduction_bottom_of_the_other_spin_eV": 0.88, "hole_mass_mₑ": "over 50", "hole_masses_by_direction_mₑ": {"at 13° from the normal to the ab plane": "over 50", "at 13° from a": "over 50", "along b": "over 50"}, "hole_density_of_states_mass_mₑ": 26, "effective_density_of_valence_states_at_300_K_per_cm3": 3.2e+21, "valence_top_at": "Γ", "distance_to_the_next_valence_band_of_its_spin_eV": 0.0, "distance_to_the_valence_top_of_the_other_spin_eV": 2.11}, "ground_state": {"method": "r²SCAN+U", "program": "dft", "energy_above_hull_meV_per_atom": 0, "magnetic_order": "ferromagnetic", "kind_of_order_is_decided_in_this_method": false}, "notes_on_the_results": {"notes": ["The conduction band comes within 0.02 eV of its bottom at Γ too.", "Electrons, whose edge lies at the zone-boundary point k = (0.5, 0.5, −0.5): 84 mₑ along [101], 3700 along b and 4000 at 23° from a, with a harmonic mean of 240. Their band comes within 0.02 eV of that edge at Γ, where the gap counts as direct. Their density-of-states mass, that of one band with both spins which would hold as many carriers as all their valleys do, is 31.5 mₑ. At the edge's own wavevector, the next band of its spin lies 0.03 eV higher. Among the states within 0.1 eV of the edge, that vertical distance falls to zero. The other spin's edge lies about 0.88 eV higher.", "Holes, whose edge lies at Γ: 280 mₑ at 13° from the normal to the ab plane, 630 at 13° from a and 3600 along b, with a harmonic mean of 550. Their density-of-states mass, that of one band with both spins which would hold as many carriers as all their valleys do, is 25.5 mₑ. At the edge's own wavevector, the next band of its spin lies 0.02 eV lower. Among the states within 0.1 eV of the edge, that vertical distance falls to zero. The other spin's edge lies about 2.11 eV lower.", "The gap of these bands, 2.00 eV, is well under HSE06's, 4.78, so their edges may be other states than the real ones, or have other shapes.", "The conduction band may be cerium's 4f, which r²SCAN misplaces.", "A check of the slopes at some points suggests that the interpolation makes the holes about 12% too heavy.", "The remaining notes are on the crystal's structure and ground state.", "The magnetic order is undecided, since the lowest states are too close to rank with confidence."], "on_the_method": {"known_error": "We have no test on magnets or on bands as narrow as its electrons' and holes', whose masses depend strongly on the functional and the U, and whose real carriers often hop as small polarons."}}, "run_times": {"this_property": ["r²SCAN+U single point with band energies, 4 runs (32 atoms, 135 k-points, spin-polarised): from 2.2 min (bands at 60 k-points) to 7.9 min (bands at 320 k-points) on 16 vCPUs, summing to 17 min.", "BoltzTraP2, band interpolation and Boltzmann transport (32 atoms, 8 bands, 60 irreducible k-points): 5 s on 4 vCPUs (AMD EPYC).", "Together these used 4.5 vCPU-hours."]}}